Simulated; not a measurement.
{"formula": "Ba3LaNp2O9", "space_group": "Cm", "property": "magnetic ground state among collinear orders", "method": {"name": "r²SCAN", "program": "dft", "known_error": "On compounds of Ce, Yb and the actinides in our tests, it told rightly whether a magnet has a net moment or is an antiferromagnet in 29 of 41, and gave moments to 30 of 43 that have no magnetic order."}, "notes": ["The moments are spins alone, and a site's is that within a sphere whose radius is about 0.4 of its atom's shortest bond.", "A label such as Np2 counts that element's sites, in the structure's order.", "The values with spin–orbit coupling rest on a further run, with no atom moved and the spins started along c. All the others leave it out. A small change in an actinide's spin doesn't show that the coupling matters little.", "A partly filled 5f shell has several states in r²SCAN, and a calculation can end in one that is up to 0.1 eV per atom above the lowest, with another gap and another ranking of the magnetic orders. An order of the 5f electrons can distort a crystal far more here than it really does: in our tests it strained a cubic one by 3.5%.", "The moments on neptunium are the spins alone, without the orbital moment, which opposes the spin and is usually as large or larger. The real moments on neptunium, and their order, may be quite different, or they may vanish.", "r²SCAN puts the filled 5f levels of neptunium too high and the empty ones too low, so the real gap may be much wider than r²SCAN's, as it was by 1.5 to 2 eV in our tests of three dioxides.", "With spin–orbit coupling a gap in r²SCAN is usually too narrow, so it needn't be nearer the real one than the gap without."], "caution": "Some of these results are doubtful; see the notes after them.", "structure": {"cell": {"a": 10.878, "b": 6.265, "c": 7.729, "beta": 90.58}, "sites": [["Ba", "2a", 0, 0, 0], ["Ba", "2a", 0.3178, 0, 0.3403], ["Ba", "2a", 0.6528, 0, 0.6741], ["La", "2a", 0.9995, 0, 0.504], ["Np", "2a", 0.3314, 0, 0.8479], ["Np", "2a", 0.6642, 0, 0.1692], ["O", "2a", 0.204, 0, 0.6546], ["O", "2a", 0.4625, 0, 0.0512], ["O", "2a", 0.8517, 0, 0.2822], ["O", "4b", 0.1149, 0.2571, 0.3561], ["O", "4b", 0.2186, 0.2446, 0.9774], ["O", "4b", 0.4418, 0.2377, 0.7153]], "relaxed_in": "r²SCAN", "starting_structure": "a calculated one from the Alexandria database"}, "values": {"magnetic_order": "antiferromagnetic", "kind_of_order_is_decided_in_this_method": true, "net_moment_μB_per_formula_unit": 0.0, "site_moments_μB": {"Np2": [2.51, -2.51], "Np1": [1.75, -1.75], "O2": [0.07, -0.07], "O1": [0.07, -0.07]}, "with_spin_orbit": {"sizes_of_spin_moments_μB": {"Np": {"from": 1.62, "to": 2.37}}}, "without_it_on_the_same_k_points": {"sizes_of_spin_moments_μB": {"Np": {"from": 1.75, "to": 2.51}}}, "list_of_orders_from_another_structure_or_filling": [{"order": "the ground state's order (spins opposed in none of the Np1–Np2 pairs at 4.37 Å, all at 4.40 Å, none at 6.36 Å and all at 6.40 Å)", "energy_meV_per_magnetic_atom": -0.3}, {"order": "parallel spins", "energy_meV_per_magnetic_atom": 0}, {"order": "spins opposed in all of the Np1–Np2 pairs at 4.37 Å, all at 4.40 Å, none at 6.36 Å and none at 6.40 Å", "energy_meV_per_magnetic_atom": 2.3}, {"order": "spins opposed in all of the Np1–Np2 pairs at 4.37 Å, all at 4.40 Å, all at 6.36 Å and all at 6.40 Å", "energy_meV_per_magnetic_atom": 3.0}]}, "ground_state": {"method": "r²SCAN", "program": "dft", "energy_above_hull_meV_per_atom": 34}, "notes_on_the_results": {"notes": ["By their coarse meshes of k-points, the list's energies can be several meV off.", "The runs in the list of orders had another structure, spin state or filling of the orbitals than the ground state, so their energies don't measure the coupling of its spins.", "The crystal's relaxation began in space group P-3m1 with 15 atoms in the primitive cell, and didn't keep that symmetry.", "Spins are parallel out to 4.37 Å, and opposed in all of the Np1–Np2 pairs at 4.40 Å and in 2/3 of the Np1–Np1 pairs at 6.27 Å. The pairs that O bridges at over 140° are Np–O–Np at 4.37 Å (155°), all parallel; and Np–O–Np at 4.40 Å (160°), all opposed.", "This is the lowest state found from 20 collinear starts. The list's distances and energies, per Np, are from rougher runs with fewer k-points, on one structure close to the final one. With the two compared states relaxed and with the full k-points, this state lies 62 meV per Np below parallel spins. The list leaves out further states, from +3.4 up.", "The starting structure's symmetry leaves electrons in a partly filled degenerate level, so strains that split it were tried too, and led to this state.", "Parallel spins gain 346 meV per Np on leaving the crystal's symmetry, under which the electrons share a degenerate level's orbitals equally. That comes from filling some of those orbitals rather than others, together with the distortion, and mostly from the filling if the atoms hardly move. The comparison of the orders allows for it.", "Spin–orbit coupling, which the search of orders leaves out, splits an f shell's levels by itself, so the real crystal may gain nothing by distorting.", "Parallel spins lie far closer to this order in the list, so they have a lower state than the one that was relaxed. The final difference is then too large for a coupling of the spins."]}}